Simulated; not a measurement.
{"formula": "Tl4FeF6", "space_group": "P4/mnc", "property": "relaxed structure and formation energy", "method": {"name": "r²SCAN+U (U = 2.5 eV on Fe)", "program": "our DFT code", "known_error": "On oxides and halides with a U in our tests, it missed measured formation enthalpies by 0.03 eV per atom and volumes by 1% on average. Its competing phases and elements may have used any of our builds. Put on one zero, their energies agreed within 0.13 meV per atom in nine of ten, but about one magnetic run in fifty ended in another state."}, "notes": ["A learned potential took the relaxation's first steps, and DFT finished it. No distortion of lower symmetry was looked for, except any that an order of spins or orbitals brings, so the crystal may be unstable against one.", "The values with spin–orbit coupling rest on a further run, with no atom moved and the spins started along c. All the others leave it out. In our tests on six compounds, our DFT code and VASP differed by 0.01 eV per atom on average in the coupling's effect on the formation energy.", "The hull is built from a list of measured and predicted phases of these elements, in the same method. Most of those were relaxed by a learned potential and then loosely by DFT, which in a few left the potential's cell as it was.", "The energies of the metals with a U, and of O₂, F₂ and Cl₂, each have a shift that is fitted to measured formation enthalpies.", "In our tests on fluorides of Cr and Co, the method favoured the metal's higher valence by about 0.2 eV per metal atom, which bears on the energy above the hull.", "A label such as F1 counts that element's sites, in the structure's order.", "The formation energy is relative to hcp Tl, Fe's fitted energy and F₂'s fitted energy.", "Our list of phases has no other structure of this formula, so none was compared.", "In our tests on five chlorides and bromides, the gap in r²SCAN with a U was up to 1.5 eV too narrow. We have tested no fluoride, whose gap may be several eV too narrow.", "With spin–orbit coupling a gap in r²SCAN+U is usually too narrow, so it needn't be nearer the real one than the gap without.", "r²SCAN+U can choose the wrong magnetic order, or give one to a crystal that really has none."], "caution": "Some of these results are doubtful; see the notes after them.", "values": {"formation_energy_eV_per_atom": -2.028, "energy_above_hull_meV_per_atom": 57, "band_gap_eV": 1.44, "gap_is_direct": false, "least_direct_gap_eV": 1.45, "density_g_per_cm3": 7.45, "volume_Å3_per_atom": 20.02, "magnetic_order": "antiferromagnetic", "kind_of_order_is_decided_in_this_method": false, "net_moment_μB_per_formula_unit": 0.0, "formation_energy_with_spin_orbit_eV_per_atom": -1.961, "band_gap_with_spin_orbit_eV": 1.32, "dimensions_of_bonding": 3, "is_polar": false, "nearest_neighbours_Å": {"Fe–F": 1.99, "Tl–F": 2.62}, "neighbours": {"Tl": "6 F (2 at 2.62, 2 at 2.81 and 2 at 2.96 Å)", "Fe": "6 F (2 at 1.99 and 4 at 2.15 Å) [FeF₆ octahedron]", "F1": "1 Fe at 1.99 Å and 4 Tl at 2.81 Å", "F2": "1 Fe at 2.15 Å and 4 Tl (2 at 2.62 and 2 at 2.96 Å)"}, "shortest_distances_of_other_pairs_Å": {"Tl–Fe": 3.42, "Tl–Tl": 3.51}, "lowest_mixture_of_other_formulas": [{"formula": "TlF", "space_group": "Pbcm", "share_of_atoms": 0.545, "formation_energy_eV_per_atom": -1.893, "structure_is_from": "the Materials Project"}, {"formula": "TlFeF3", "space_group": "Cmmm", "share_of_atoms": 0.455, "formation_energy_eV_per_atom": -2.315, "structure_is_from": "the Materials Project"}], "energy_above_that_mixture_meV_per_atom": 57}, "structure": {"cell": {"a": 7.52, "c": 7.789}, "sites": [["Tl", "8g", 0.165, 0.665, 0.25], ["Fe", "2a", 0, 0, 0], ["F", "4e", 0, 0, 0.2556], ["F", "8h", 0.1211, 0.2583, 0]], "relaxed_in": "r²SCAN+U (U = 2.5 eV on Fe)", "before_relaxation": {"source": "a calculated one from the Alexandria database", "space_group": "P4/mnc", "cell": {"a": 7.672, "c": 8.004}, "sites": [["Tl", "8g", 0.1677, 0.6677, 0.25], ["Fe", "2a", 0, 0, 0], ["F", "4e", 0, 0, 0.2535], ["F", "8h", 0.1231, 0.2548, 0]]}}, "notes_on_the_results": {"notes": ["The lowest orders that were compared lie within 1 meV per magnetic atom of each other, so in this method the crystal would order only below about 10 K, if at all, unless other pairs of spins couple more strongly.", "Through its 6 F, Tl shares faces with 2 Fe, edges with 6 Tl, and corners with 6 Tl (Tl–F–Tl 171 to 178°). Through its 6 F, Fe shares faces with 8 Tl.", "The relaxed crystal is itself among the listed phases, one from Alexandria.", "The magnetic order is undecided, since the lowest states are too close to rank with confidence.", "The gap depends on the order: in r²SCAN+U and on the same k-points, another state, with a net moment of 4.0 μB per formula unit, has a gap that is 0.13 eV narrower.", "Occupations of the d shells' natural orbitals, out of 1 for each spin, with U = 2.5 eV on Fe: Fe, majority 1.00 × 3, 0.99 × 2 and minority 0.99, 0.11, 0.06, 0.03 × 2.", "The electrons with a U may settle in several states, and this is the lowest that a search found in this cell.", "The band gap is indirect, from A to Γ. The least direct gap lies at Γ."]}, "run_times": {"relaxation_and_ground_state": ["The learned potential PET-OMat, first guess at the structure, which DFT may not use (22 atoms): 14 s on 4 vCPUs (AMD EPYC).", "Our DFT code, r²SCAN+U single point, 10 runs: from 7 s (22 atoms, 3×3×3 k-mesh, light settings) to 34 s (44 atoms, 8 k-points, spin-polarised, light settings) on 4 vCPUs (Intel Xeon), summing to 3.6 min.", "Our DFT code, r²SCAN+U search for the lowest filling of the orbitals, 2 runs (22 atoms, 8 k-points, spin-polarised, light settings): 26 s to 2.0 min each on 4 vCPUs (Intel Xeon).", "Our DFT code, r²SCAN+U relaxation, 3 runs (22 atoms, spin-polarised): from 19 s (3×3×3 k-mesh, 7 steps) to 32 s (5×5×5 k-mesh, 2 steps) on 16 vCPUs (Intel Xeon), summing to 80 s.", "Our DFT code, r²SCAN+U single point with band energies, 3 runs (22 atoms, spin-polarised): from 15 s (3×3×3 k-mesh, bands at 10 k-points) to 27 s (5×5×5 k-mesh, bands at 27 k-points) on 16 vCPUs (Intel Xeon), summing to 58 s.", "Our DFT code, r²SCAN+U+SOC single point with band energies, 2 runs (22 atoms, 3×3×3 k-mesh): 45 s (bands at 10 k-points) and 57 s (with a search for the band edges over many further k-points) on 16 vCPUs (Intel Xeon).", "Together these used 89 vCPU-minutes."]}}